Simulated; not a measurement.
{"formula": "NiFeTa4O12", "space_group": "Cmmm", "property": "electronic permittivity and Born charges", "method": {"name": "HSE06 perturbation theory, with the ions held, on the structure from r²SCAN+U (U = 2.4 eV on Ni and 2.5 eV on Fe), in its magnetic order and averaged over that order's domains", "program": "dft", "known_error": "In our tests of HSE06 on 15 magnetic insulators, beside four in which it gave no value or didn't finish, the electronic permittivity was typically 6% from the measured one, and no crystal's mean error was much over 10%, except in two compounds of Eu, whose values were 20 and 51% too high."}, "notes": ["The indices and the reflectance, at normal incidence, hold well below the gap and above the vibrations, and the polarisability is by Clausius and Mossotti's relation. A single permittivity is a mean over directions, and the single index and the reflectance follow from the mean electronic permittivity. The principal indices are listed lowest first, and the birefringence is their spread.", "Tensors have x along a and y in the plane of a and b, and a Born tensor is that of the atom at its site's listed position, with a row for each direction of the field. An element's sites are numbered in the structure's order.", "The structure's stability wasn't tested in HSE06.", "The values leave out spin–orbit coupling.", "The remaining notes are on the crystal's structure and ground state.", "In our tests on oxides, the gap in r²SCAN with a U missed measured ones by 0.5 eV on average, and was about as often too wide as too narrow.", "r²SCAN+U can choose the wrong magnetic order, or give one to a crystal that really has none."], "caution": "Some of these results are doubtful; see the notes after them.", "structure": {"cell": {"a": 6.704, "b": 6.733, "c": 9.158}, "sites": [["Ni", "2a", 0, 0, 0], ["Fe", "2c", 0.5, 0, 0.5], ["Ta", "4k", 0, 0, 0.3296], ["Ta", "4l", 0, 0.5, 0.1676], ["O", "4h", 0.189, 0, 0.5], ["O", "4i", 0, 0.3107, 0], ["O", "8n", 0, 0.2935, 0.32], ["O", "8o", 0.2033, 0, 0.1745]], "relaxed_in": "r²SCAN+U (U = 2.4 eV on Ni and 2.5 eV on Fe)", "starting_structure": "a guess, made by putting other elements into another crystal's structure, and relaxing or resizing it with learned potentials"}, "values": {"electronic_permittivity": 4.84, "refractive_index": 2.2, "principal_refractive_indices": [2.156, 2.178, 2.267], "birefringence": 0.111, "reflectance_below_the_gap": 0.141, "electronic_polarisability_Å3_per_formula_unit": 27.7, "electronic_permittivity_tensor": [[4.65, 0, 0], [0, 4.74, 0], [0, 0, 5.14]], "born_charges_e": [{"site": "Ni", "mean": 2.3, "tensor": [[1.86, 0, 0], [0, 2.58, 0], [0, 0, 2.46]]}, {"site": "Fe", "mean": 2.34, "tensor": [[3.11, 0, 0], [0, 1.94, 0], [0, 0, 1.97]]}, {"site": "Ta1", "mean": 7.25, "tensor": [[6.11, 0, 0], [0, 7.91, 0], [0, 0, 7.73]]}, {"site": "Ta2", "mean": 7.26, "tensor": [[7.69, 0, 0], [0, 6.17, 0], [0, 0, 7.91]]}, {"site": "O1", "mean": -2.7, "tensor": [[-2.97, 0, 0], [0, -1.25, 0], [0, 0, -3.87]]}, {"site": "O2", "mean": -2.65, "tensor": [[-1.2, 0, 0], [0, -2.8, 0], [0, 0, -3.96]]}, {"site": "O3", "mean": -2.89, "tensor": [[-1.33, 0, 0], [0, -4.87, 1.11], [0, 0.78, -2.46]]}, {"site": "O4", "mean": -2.85, "tensor": [[-4.73, 0, 1.09], [0, -1.27, 0], [0.91, 0, -2.55]]}]}, "ground_state": {"method": "r²SCAN+U", "program": "dft", "energy_above_hull_meV_per_atom": 1, "magnetic_order": "antiferromagnetic"}, "notes_on_the_results": {"notes": ["Those differ slightly, which adds to the error of any difference between the runs, and can by itself fail a check.", "The field's k-mesh was a little too coarse. So HSE06's response is corrected by half of the change that PBEsol+U shows from that mesh to a converged one, since HSE06's electronic permittivity changed by about that share in our tests. Uncorrected, the mean electronic permittivity is 4.80."]}, "run_times": {"this_property": ["HSE06 single point (36 atoms, 12 k-points, spin-polarised): 11 min on 16 vCPUs (Intel Xeon).", "HSE06 DFPT permittivity and Born charges with their ground state (36 atoms, 12 k-points, spin-polarised): 38 min on 32 vCPUs (AMD EPYC).", "PBEsol+U single point, 2 runs (36 atoms, 24 k-points, spin-polarised): 37 to 58 s each on 4 vCPUs (AMD EPYC).", "PBEsol+U single point (36 atoms, 90 k-points, spin-polarised): 39 s on 16 vCPUs (Intel Xeon).", "PBEsol+U search for the lowest filling of the orbitals (36 atoms, 6 k-points, spin-polarised, light settings): 1.8 min on 4 vCPUs (AMD EPYC).", "PBEsol+U single point with band energies, 2 runs (36 atoms, 90 k-points, spin-polarised): 84 s (bands at 47 k-points) and 2.0 min (bands at 72 k-points) on 16 vCPUs (Intel Xeon).", "PBEsol+U DFPT permittivity and Born charges with their ground state (36 atoms, 12 k-points, spin-polarised): 7.0 min on 16 vCPUs (Intel Xeon).", "PBEsol+U DFPT permittivity and Born charges with their ground state (36 atoms, 32 k-points, further k-points of its own for the field's response, spin-polarised): 5.3 min on 16 vCPUs (Intel Xeon).", "Together these used 28 vCPU-hours."]}}